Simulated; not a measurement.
{"formula": "Sc5IrAl4", "space_group": "P4/mmm", "property": "plasma frequency and Fermi velocity", "method": {"name": "r²SCAN", "program": "The DFT code and BoltzTraP2 26.3.1", "known_error": "In our tests on 28 metals, its plasma frequencies missed the measured ones by 13% in the median and were mostly too high, most of all in the magnets Fe and FeSn, at 1.7 and 2.6 times the measured."}, "notes": ["BoltzTraP2 interpolated the bands from 759 irreducible k-points. The sums over the Fermi surface are at 300 K, without spin–orbit coupling. The plasma frequency is Drude's, unscreened. All electrons are taken to have one mean free path λ, which isn't calculated. Correlations that make electrons heavier are left out."], "structure": {"cell": {"a": 3.343, "c": 16.659}, "sites": [["Sc", "1a", 0, 0, 0], ["Sc", "2g", 0, 0, 0.2056], ["Sc", "2g", 0, 0, 0.4097], ["Ir", "1d", 0.5, 0.5, 0.5], ["Al", "2h", 0.5, 0.5, 0.1028], ["Al", "2h", 0.5, 0.5, 0.3078]], "relaxed_in": "r²SCAN", "starting_structure": "a calculated one from the Alexandria database"}, "values": {"plasma_frequency_eV": 3.43, "rms_fermi_velocity_1e5_m_per_s": 4.71, "resistivity_times_mean_free_path_1e-16_ohm_m2": 20.8, "lowest_plasma_frequency_eV": 2.48, "highest_plasma_frequency_eV": 3.82, "resistivity_times_mean_free_path_along_best_axis_1e-16_ohm_m2": 17.3, "resistivity_times_mean_free_path_along_worst_axis_1e-16_ohm_m2": 34.9}, "ground_state": {"method": "r²SCAN", "program": "dft", "energy_above_hull_meV_per_atom": 42, "magnetic_order": "none"}, "notes_on_the_results": {"notes": ["The plasma frequency is 3.82 eV in the ab plane and 2.48 along c, with a root mean square of 3.43. On their own k-mesh, these sums have 0.38 states per eV and atom at the Fermi level.", "The resistivity times λ is 17.3 × 10⁻¹⁶ Ω m² in the ab plane and 34.9 along c, with a harmonic mean of 20.8."]}, "run_times": {"this_property": ["r²SCAN single point with band energies (10 atoms, 288 k-points, bands at 56 k-points): 15 s on 4 vCPUs (AMD EPYC).", "r²SCAN single point with band energies, 6 runs (10 atoms, 288 k-points): from 10 s (bands at 128 k-points) to 19 s (bands at 320 k-points) on 16 vCPUs (AMD EPYC), summing to 84 s.", "BoltzTraP2, band interpolation and Boltzmann transport, 4 runs (10 atoms, 8 bands): from 4 s (128 irreducible k-points) to 7 s (759 irreducible k-points) on 4 vCPUs (AMD EPYC), summing to 21 s.", "Together these used 25 vCPU-minutes."]}}